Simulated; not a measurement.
{"formula": "Ni2PdPtTe6", "space_group": "R3", "property": "plasma frequency and Fermi velocity", "method": {"name": "r²SCAN", "program": "The DFT code and BoltzTraP2 26.3.1", "known_error": "In our tests on 28 metals, its plasma frequencies missed the measured ones by 13% in the median and were mostly too high, most of all in the magnets Fe and FeSn, at 1.7 and 2.6 times the measured."}, "notes": ["BoltzTraP2 interpolated the bands from 3290 irreducible k-points. The sums over the Fermi surface are at 300 K, without spin–orbit coupling. The plasma frequency is Drude's, unscreened. All electrons are taken to have one mean free path λ, which isn't calculated. Correlations that make electrons heavier are left out.", "These are the figures of the magnetic order that is given, and can change much with that order."], "values": {"plasma_frequency_eV": 2.86, "rms_fermi_velocity_1e5_m_per_s": 4.06, "resistivity_times_mean_free_path_1e-16_ohm_m2": 26.2, "lowest_plasma_frequency_eV": 2.76, "highest_plasma_frequency_eV": 2.91, "resistivity_times_mean_free_path_along_best_axis_1e-16_ohm_m2": 25.4, "resistivity_times_mean_free_path_along_worst_axis_1e-16_ohm_m2": 27.9, "spin_polarisation_of_current_percent": 6}, "structure": {"cell": {"a": 6.76, "c": 17.674}, "sites": [["Ni", "3a", 0, 0, 0], ["Ni", "3a", 0, 0, 0.499], ["Pd", "3a", 0, 0, 0.1987], ["Pt", "3a", 0, 0, 0.6965], ["Te", "9b", 0.0148, 0.3114, 0.0956], ["Te", "9b", 0.019, 0.7068, 0.5958]], "relaxed_in": "r²SCAN", "starting_structure": "a calculated one from the Alexandria database"}, "ground_state": {"method": "r²SCAN", "program": "dft", "energy_above_hull_meV_per_atom": 84, "magnetic_order": "ferrimagnetic", "kind_of_order_is_decided_in_this_method": false}, "notes_on_the_results": {"notes": ["The plasma frequency is 2.91 eV in the ab plane and 2.76 along c, with a root mean square of 2.86.", "The resistivity times λ is 25.4 × 10⁻¹⁶ Ω m² in the ab plane and 27.9 along c, with a harmonic mean of 26.2.", "The mean plasma frequency is 2.08 eV for the spin of the positive moments and 1.96 eV for the spin of the negative moments, which add in squares. In these sums the two spins have 0.22 and 0.22 states per eV and atom, with root-mean-square velocities of 4.20 and 3.92 × 10⁵ m/s. With one relaxation time, the current's spin polarisation is 6%, in favour of the spin of the positive moments.", "The remaining notes are on the crystal's structure and ground state.", "The magnetic order is undecided, since the lowest states are too close to rank with confidence. Its opposed Ni moments are equal, as in an antiferromagnet, and it counts as ferrimagnetic only because no symmetry relates their sites. Only some starts reach its moments, and DFT often gives such a metal moments that the real one lacks, so this one's may not be real."]}, "run_times": {"this_property": ["r²SCAN single point with band energies, 14 runs (10 atoms, 432 k-points, spin-polarised): from 59 s to 3.9 min (both of those: bands at 320 k-points) on 16 vCPUs, summing to 31 min.", "BoltzTraP2, band interpolation and Boltzmann transport, 4 runs (10 atoms, 10 bands): from 6 s (60 irreducible k-points) to 13 s (1,150 irreducible k-points) on 4 vCPUs (AMD EPYC), summing to 33 s.", "BoltzTraP2, band interpolation and Boltzmann transport (10 atoms, 10 bands, 3,290 irreducible k-points): 29 s on 32 vCPUs (AMD EPYC).", "Together these used 8.6 vCPU-hours."]}}